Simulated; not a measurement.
{"formula": "PrDyYb2S6", "space_group": "P2_1/m", "property": "band gap", "method": {"name": "HSE06, without phonons or spin–orbit coupling", "program": "our DFT code", "known_error": "We have no test on such magnets, and in our tests on 44 magnetic insulators of 3d metals HSE06 missed the measured gap by 0.7 eV on average."}, "notes": ["Real 4f levels can lie within the gap, and absorb light below it.", "HSE06 with spin–orbit coupling isn't set up here for magnets.", "Spin–orbit coupling, which is left out, splits a partly filled f shell, and may change this gap markedly.", "Coordinates of k are in the reciprocal axes of the conventional cell.", "The remaining notes are on the crystal's structure and ground state.", "Pr and Dy are calculated as trivalent, with their 4f electrons held in the core, so those moments and levels are left out. Their PAW files are pslibrary's, regenerated with an added f projector that was set by agreement with VASP.", "r²SCAN binds trivalent Yb too weakly, by about 0.6 eV for each Yb atom beyond its usual error, and divalent YbCl₂ by 0.4, in our tests against measurement. It also puts Yb's filled 4f levels too high, which narrows the gap of a compound of divalent Yb or closes it.", "The ground state's values with spin–orbit coupling are our DFT code's without it, plus the changes that VASP finds in r²SCAN, since our DFT code can't add it with our PAW files that hold 4f electrons in the core.", "r²SCAN+rVV10 can give a metal moments that are too large, or that the real one lacks, and can choose the wrong order."], "caution": "The crystal's structure or ground state is in some doubt; see the notes after the results.", "structure": {"cell": {"a": 10.884, "b": 3.967, "c": 11.261, "beta": 108.55}, "sites": [["Pr", "2e", 0.0535, 0.25, 0.1984], ["Dy", "2e", 0.6807, 0.25, 0.004], ["Yb", "2e", 0.1611, 0.25, 0.5843], ["Yb", "2e", 0.4454, 0.25, 0.3354], ["S", "2e", 0.1182, 0.25, 0.9614], ["S", "2e", 0.393, 0.25, 0.5548], ["S", "2e", 0.4784, 0.25, 0.1126], ["S", "2e", 0.7314, 0.25, 0.771], ["S", "2e", 0.8041, 0.25, 0.2549], ["S", "2e", 0.9176, 0.25, 0.5943]], "relaxed_in": "r²SCAN+rVV10", "starting_structure": "a calculated one from the Materials Project"}, "values": {"band_gap_eV": 1.5, "gap_type": "indirect, but nearly direct", "valence_top_at": "Γ", "conduction_bottom_at": "zone-boundary point k = (0.5, 0.5, 0)", "least_direct_gap_eV": 1.53, "least_direct_gap_at": "Γ", "band_gap_with_spin_orbit_eV": null, "sizes_of_the_largest_moments_within_atomic_spheres_μB": {"Yb": 0.97}}, "ground_state": {"method": "r²SCAN+rVV10", "program": "our DFT code", "energy_above_hull_meV_per_atom": 27, "band_gap_eV": 0.0, "band_gap_with_spin_orbit_eV": 0.0, "magnetic_order_without_the_4f_moments_of_Pr_and_Dy": "antiferromagnetic", "kind_of_order_is_decided_in_this_method": false}, "notes_on_the_results": {"notes": ["The structure was relaxed as a metal's, since r²SCAN+rVV10 leaves it no gap.", "The remaining notes are on the crystal's structure and ground state.", "The crystal's relaxation moved far from the starting structure.", "Two compounds that might be among its lowest competing phases, Dy₁₁Yb₄S₂₂ (structure by analogy, space group C2/m, with 37 atoms in its primitive cell) and Pr₄Yb₁₁S₂₂ (structure by analogy, space group C2/m, with 37 atoms in its primitive cell), went uncalculated, so the energy above the hull may be too low.", "The magnetic order is undecided, since the lowest states are too close to rank with confidence.", "With an open 4f shell on Yb, the crystal may really have a gap: in our tests r²SCAN left none in NaYbS₂, to which HSE06 gave 2.2 eV."]}, "run_times": {"this_property": ["Our DFT code, HSE06 single point with band energies, 2 runs (20 atoms, 48 k-points, spin-polarised): 53 min (bands at 7 k-points) and 56 min (bands at 5 k-points) on 32 vCPUs (AMD EPYC)."]}}